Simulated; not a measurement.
{"formula": "Sr4BiO7", "space_group": "P2_1", "property": "band gap and magnetic moments under pressure", "method": {"name": "r²SCAN, from cells of slightly less and more volume with the shape and atoms relaxed, at 0 K", "program": "dft", "known_error": "In our tests of r²SCAN on nine mostly stiff crystals without moments, the gap's dE/d ln V was on average 1.0 eV from the measured one and its dE/dP 7 meV per GPa, though a soft crystal's error per GPa can be many times that, and those tests say nothing of a magnet's slopes."}, "notes": ["The slopes leave out spin–orbit coupling, which can change them.", "The remaining notes are on the crystal's structure and ground state.", "Where the moments lie on non-metals, the gap in r²SCAN can be far narrower than a hybrid functional's.", "r²SCAN can choose the wrong magnetic order, or give one to a crystal that really has none."], "caution": "Some of these results are doubtful; see the notes after them.", "values": {"gap_slope_with_pressure_meV_per_GPa": 1.6, "gap_slope_with_log_volume_eV": -0.14, "least_direct_gap_slope_with_log_volume_eV": -0.14, "log_moment_slope_with_log_volume": 0.05, "hydrostatic_bulk_modulus_GPa": 84.8}, "structure": {"cell": {"a": 7.071, "b": 6.047, "c": 9.21, "beta": 99.97}, "sites": [["Sr", "2a", -0.0003, 0, 0.3805], ["Sr", "2a", 0.1154, 0.5428, 0.0794], ["Sr", "2a", 0.4023, 0.4968, 0.4404], ["Sr", "2a", 0.4898, 0.4914, 0.871], ["Bi", "2a", 0.2436, 0.003, 0.7525], ["O", "2a", 0.048, 0.4389, 0.3351], ["O", "2a", 0.166, 0.2999, 0.8628], ["O", "2a", 0.2151, 0.8383, 0.9449], ["O", "2a", 0.2645, 0.1896, 0.5664], ["O", "2a", 0.3187, 0.8845, 0.3212], ["O", "2a", 0.3231, 0.7135, 0.6492], ["O", "2a", 0.4617, 0.5513, 0.16]], "relaxed_in": "r²SCAN", "starting_structure": "a calculated one from the Alexandria database"}, "ground_state": {"method": "r²SCAN", "program": "dft", "energy_above_hull_meV_per_atom": 52, "band_gap_eV": 1.14, "band_gap_with_spin_orbit_eV": 1.13, "magnetic_order": "ferromagnetic", "kind_of_order_is_decided_in_this_method": false}, "notes_on_the_results": {"notes": ["With 2% less and more volume (steps of 0.02 in ln V), and the shape and atoms relaxed, in the same magnetic order, the pressure changes by +1.77 and −1.62 GPa, which is a bulk modulus of 84.8 GPa. Each 1% of volume changes a by 0.26%, b by 0.48% and c by 0.23%, and the angles too.", "The r²SCAN gap changes by +1 meV when squeezed and by −5 meV when stretched, so dE/d ln V is −0.14 eV and dE/dP is 1.6 meV per GPa. The two sides differ, so that slope is rough.", "The gap stays direct, so the least direct gap has nearly the same slope.", "The integral of the spin density's size, which is 0.09 μB per atom, changes by −0.11% when squeezed and by +0.11% when stretched, so d ln m/d ln V is 0.05. The net moment doesn't change.", "A slope of under 1 eV in the volume is within the method's error, so even its sign is unsure.", "The remaining notes are on the crystal's structure and ground state.", "The magnetic order is undecided, since the lowest states are too close to rank with confidence."]}, "run_times": {"this_property": ["r²SCAN relaxation in a fixed cell, 7 runs (24 atoms, 96 k-points, spin-polarised): from 87 s (3 steps) to 3.5 min (6 steps) on 16 vCPUs (AMD EPYC), summing to 15 min.", "r²SCAN single point with band energies, 3 runs (24 atoms, 96 k-points, spin-polarised): from 43 s (bands at 34 k-points) to 64 s (bands at 63 k-points) on 16 vCPUs (AMD EPYC), summing to 2.5 min.", "Together these used 4.7 vCPU-hours."]}}